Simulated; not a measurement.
{"formula": "Ag2CdGeS4", "space_group": "Pna2_1", "property": "Pockels effect", "method": {"name": "r²SCAN perturbation theory for χ⁽²⁾, the Raman tensors, the Born charges and the vibrations at Γ, in a clamped cell at 0 K and at low optical frequency", "program": "The DFT code, with our own scripts for combining those by Veithen, Gonze and Ghosez's formula", "known_error": "In our tests on three crystals whose gaps in r²SCAN are under 1.5 eV, CdSe's r was 0.9 times the measured one, GaAs's 1.4 times, and CuCl's had the wrong sign."}, "notes": ["r is in Voigt's notation, with x, y and z along a, b and c. Symmetry gives the entries that aren't listed, and all change sign in the inverted crystal.", "Each largest value is over all polarisations of the light and directions of the field. The field's sense, which isn't given, is the one that makes r positive, and its parts' signs follow that.", "A field E changes the refractive index n by −n³rE/2.", "The remaining notes are on the crystal's structure and ground state.", "r²SCAN puts Cu's and Ag's filled d levels too high, so such a compound's gap is typically 0.6 to 1.1 eV too narrow, and can close."], "values": {"largest_r_pm_per_V": 4.11, "largest_n3r_pm_per_V": 66.9, "largest_n3r_over_the_permittivity_along_the_field_pm_per_V": 7.12, "of_the_largest_r": {"light_polarised": "along c", "field": "along c", "electrons_part_pm_per_V": 2.31, "ions_part_pm_per_V": 1.8, "clamped_permittivity_along_the_field": 9.39, "vibrations_that_give_most": [{"frequency_cm-1": 220, "part_pm_per_V": 1.05, "kinetic_energy": "84% on S"}, {"frequency_cm-1": 137, "part_pm_per_V": 0.47, "kinetic_energy": "38% on Ge, 25% on S, 21% on Ag and 17% on Cd"}, {"frequency_cm-1": 377, "part_pm_per_V": -0.44, "kinetic_energy": "74% on S and 26% on Ge"}]}, "r_pm_per_V": {"r33": 4.11, "r13": -2.29, "r23": -1.91, "r51": -1.91, "r42": -1.61}, "electrons_parts_pm_per_V": {"r33": 2.31, "r13": -1.02, "r23": -0.69, "r51": -0.98, "r42": -0.67}, "ions_parts_pm_per_V": {"r33": 1.8, "r13": -1.27, "r23": -1.22, "r51": -0.93, "r42": -0.94}, "refractive_indices_for_light_polarised": {"along a": 2.483, "along b": 2.491, "along c": 2.534}}, "structure": {"cell": {"a": 13.821, "b": 8.041, "c": 6.639}, "sites": [["Ag", "4a", 0.0758, 0.2413, 0], ["Ag", "4a", 0.1604, 0.9995, 0.482], ["Cd", "4a", 0.1583, 0.4877, 0.4908], ["Ge", "4a", 0.0902, 0.7424, 0.9971], ["S", "4a", 0.0606, 0.2417, 0.615], ["S", "4a", 0.092, 0.7455, 0.6621], ["S", "4a", 0.164, 0.5132, 0.1074], ["S", "4a", 0.1648, 0.973, 0.1041]], "relaxed_in": "r²SCAN", "starting_structure": "a calculated one from the Materials Project"}, "ground_state": {"method": "r²SCAN", "program": "dft", "energy_above_hull_meV_per_atom": 0, "magnetic_order": "none"}, "notes_on_the_results": {"notes": ["The electrons' response keeps r²SCAN's own gap, which is about 1.3 eV on its k-mesh, though a mesh can miss the band edges. The cell is clamped, as above its acoustic resonances, so the part that a piezoelectric strain adds is left out.", "The product n³r is largest for about the same light and field as r.", "The ratio of n³r to the clamped permittivity along the field is largest for about the same light and field as r."]}, "run_times": {"this_property": ["r²SCAN DFPT Raman tensors and χ⁽²⁾ with their ground state (32 atoms, 24 k-points, 192-point k-mesh for the density and further k-points of its own for the field's response): 36 min on 16 vCPUs (Intel Xeon).", "r²SCAN DFPT Γ-point phonons, permittivity and Born charges with their ground state (32 atoms, 36 k-points, further k-points of its own for the field's response): 20 s on one H100 GPU.", "Together these used 9.6 vCPU-hours and 20 s of an H100."]}}